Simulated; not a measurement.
{"material": "amorphous SiO₂/largely crystalline HfO₂ with an oxide layer of Ga", "family": "dipole layers between amorphous silica and largely crystalline hafnia", "design": {"dopant": "Ga", "codopant": null, "share": 50}, "added_cations_1e14_per_cm2": {"Ga": 7.26}, "method": "Learned potentials made this structure. NEP89 quenched the two films, and PET-MAD relaxed them, and then, with every mass set to 25 u, melted the middle of the stack at 5000 K, held it at 3200 K for 4.5 ps, cooled it to 1400 K in 9 ps and then to 100 K, and relaxed it. r²SCAN at 500 eV (PAW, Γ point, dipole correction) then relaxed it for up to 12 steps, towards 0.12 eV/Å. Atoms tagged 0 stayed where the potentials put them, and those tagged 2 moved as one body. The undoped stacks' and crystalline oxides' values were calculated beforehand in the DFT code, with the same PAW files. A threshold shift is the vacuum step of a blank, which is the same stack with a layer of HfO₂, less this stack's.", "check_against_measurements": "This method missed its check: for six elements, differences between mean shifts were 0.32 V off, where 0.25 was allowed and predicting no change gives 0.44. That supports a large change's direction, and not its size. The other quantities are unchecked. No measured shift was compared for Ga.", "limits": "There is no silicon channel, gate metal or fixed charge, and the layer was put at the interface by hand. The potentials have no explicit long-range electrostatics. PET-MAD's energies favour large dipoles more than r²SCAN's do, so it probably exaggerates differences between layers. The slab's free faces can set its gap. The melt's height is fixed by an assumed volume for each oxide, which the added thickness mostly repeats.", "note": "This is one small glass. Its step scatters from glass to glass by 0.6 to 1.2 V, depending on the layer, so only the mean of many is a prediction. A state's shares are as the DFT code divides it among the atoms, and another division would give other shares.", "zero_of_the_shifts": "The blank only adds HfO₂ to HfO₂, which should shift nothing, yet its vacuum step lies 0.26 ± 0.05 V from that of the stack with no layer, for an unknown cause. So the zero of these shifts is unsure by about that much, and those from the blank were mostly more negative than the measured ones.", "threshold_shift_of_all_cells_V": {"mean": 0.137, "standard_error": 0.067, "cells": 128, "mean_from_the_stack_with_no_layer": 0.402}, "r2SCAN": {"vacuum_step_hafnia_less_silica_eV": -1.511, "slab_gap_eV": 4.078, "highest_filled_state_shares": {"O": 0.96, "Si": 0.0, "Hf": 0.04, "Ga": 0.0}, "lowest_empty_state_shares": {"O": 0.55, "Si": 0.03, "Hf": 0.14, "Ga": 0.28}, "threshold_shift_V": -0.014, "largest_force_left_eV_per_angstrom": 0.087, "dopants": {"Ga": {"effective_coordination_number": 4.19, "oxygen_bond_angstrom": 1.874, "share_of_its_oxygens_on_Si": 0.27, "share_of_its_oxygens_on_Hf": 0.69}}, "Si_O_Si_bridges": 42, "oxygens_on_one_Si": 12, "O_O_bonds": 0}, "structure_from_the_learned_potentials": {"cell_angstrom": [10.5, 10.5, 29.0], "elements": "O Si Si O O O Si O O O O Si O Si Si O Si Si O O O Si Si O O O O O O O O O Si O O O Si Si O O O Si O O O O Si O Si O Si O O O O Si O O Si Si O O Si Si O O Si O Si O O O Hf O O Hf O O Hf O O O Hf Hf Hf O O Hf O O Hf O O Hf O O O Hf O O O O O O Hf Hf O O O O O O O O O O O Hf Hf O O O O O O Hf Hf O O Hf O O Hf Hf Hf O O O O Hf O Hf Hf Hf Ga Ga O Ga O Ga Ga O Ga O O Ga O O O Ga O O O O", "tags": "11011110011110101111101110110111100101000000001100000110011111001001000012212211222112212211122211111112211121121222122111212212221122222111122111111111111111111111", "positions_angstrom": [[1.582, 2.482, 9.562], [1.521, 7.894, 9.559], [0.545, 3.571, 9.066], [0.843, 2.475, 12.068], [10.468, 4.442, 10.303], [8.544, 2.872, 11.92], [4.67, 2.114, 11.961], [4.433, 6.752, 5.479], [5.133, 9.379, 5.975], [9.177, 8.973, 10.898], [4.852, 5.476, 9.694], [10.003, 5.98, 10.488], [9.559, 1.037, 13.314], [8.955, 9.348, 7.116], [5.177, 8.833, 12.274], [5.259, 4.156, 5.535], [9.481, 8.072, 12.273], [0.086, 3.245, 16.147], [5.965, 9.762, 13.361], [5.264, 1.354, 10.66], [7.488, 5.076, 12.693], [8.358, 6.497, 8.369], [2.297, 9.822, 11.886], [5.889, 3.087, 12.575], [3.391, 3.016, 11.479], [4.256, 7.725, 7.916], [8.51, 6.262, 9.968], [10.137, 6.591, 11.946], [6.817, 6.023, 8.293], [5.463, 7.305, 12.744], [8.124, 7.817, 13.085], [6.514, 4.824, 15.398], [5.848, 0.101, 9.778], [9.848, 2.943, 8.092], [9.446, 10.3, 8.33], [3.57, 9.015, 12.399], [4.066, 5.213, 5.913], [2.082, 2.156, 11.04], [5.896, 3.523, 7.945], [5.955, 1.586, 6.02], [10.474, 4.151, 5.802], [6.244, 3.152, 6.399], [1.408, 8.662, 8.153], [2.59, 8.597, 5.912], [10.284, 9.016, 6.19], [8.441, 7.936, 7.69], [7.222, 3.793, 11.803], [9.845, 0.972, 10.639], [6.064, 0.06, 6.633], [7.864, 3.404, 6.213], [1.165, 8.214, 6.62], [2.559, 4.74, 5.466], [1.379, 4.453, 7.969], [7.45, 0.224, 9.856], [2.575, 0.62, 10.953], [1.242, 4.994, 6.417], [0.971, 6.608, 6.448], [2.722, 6.825, 9.703], [9.817, 1.889, 11.964], [8.997, 10.289, 9.922], [5.486, 9.267, 10.69], [6.901, 4.011, 10.25], [9.262, 3.897, 6.877], [3.867, 6.323, 8.706], [1.478, 8.848, 10.862], [5.434, 0.229, 8.133], [4.122, 8.143, 6.318], [0.265, 6.91, 9.429], [6.134, 4.733, 9.007], [9.126, 5.378, 7.519], [7.634, 10.082, 6.476], [3.843, 5.244, 7.512], [2.663, 1.23, 14.696], [5.544, 7.65, 21.718], [5.542, 10.373, 21.524], [0.298, 0.09, 17.859], [9.043, 7.649, 21.716], [7.295, 5.163, 23.479], [6.896, 6.524, 13.845], [7.303, 1.932, 19.918], [9.046, 10.372, 21.525], [0.293, 2.722, 23.529], [9.043, 3.87, 23.106], [9.128, 2.646, 19.131], [5.553, 2.767, 19.432], [3.792, 5.164, 23.479], [9.041, 2.398, 21.716], [3.851, 5.738, 18.023], [3.792, 7.972, 23.531], [7.293, 2.722, 23.535], [9.053, 7.994, 19.309], [1.717, 0.067, 13.247], [9.004, 6.37, 18.002], [9.045, 9.119, 23.108], [0.294, 7.971, 23.531], [0.294, 10.414, 23.482], [8.066, 3.87, 18.005], [1.845, 2.746, 19.38], [2.04, 9.269, 17.738], [5.499, 4.425, 18.336], [2.804, 3.93, 18.018], [7.327, 6.852, 19.938], [8.761, 0.925, 17.986], [0.292, 5.164, 23.479], [2.044, 3.869, 23.106], [7.19, 5.544, 17.327], [0.296, 1.44, 19.822], [3.759, 2.124, 19.972], [7.293, 10.412, 23.482], [0.24, 9.29, 19.496], [6.564, 9.77, 16.492], [9.045, 5.123, 21.522], [0.228, 4.053, 19.394], [2.044, 10.372, 21.524], [5.544, 5.124, 21.523], [5.544, 2.398, 21.719], [5.615, 6.922, 17.847], [5.544, 3.87, 23.106], [7.293, 6.534, 22.006], [0.491, 4.764, 16.552], [9.253, 2.994, 15.298], [0.237, 6.85, 19.893], [2.044, 2.398, 21.717], [7.555, 7.092, 15.753], [3.794, 2.722, 23.532], [3.793, 1.283, 22.007], [3.682, 0.012, 17.785], [7.294, 7.971, 23.533], [2.042, 5.123, 21.523], [2.044, 9.119, 23.107], [7.217, 9.249, 19.161], [1.92, 6.547, 18.151], [0.292, 6.534, 22.005], [5.544, 9.12, 23.108], [0.292, 1.283, 22.006], [2.043, 7.65, 21.715], [3.793, 10.413, 23.483], [3.831, 6.826, 19.875], [1.006, 0.277, 15.72], [1.95, 8.114, 19.416], [4.096, 9.289, 19.266], [7.292, 1.284, 22.008], [3.793, 6.534, 22.005], [5.658, 7.987, 19.564], [2.687, 4.112, 16.09], [0.051, 10.126, 14.269], [4.131, 1.304, 13.247], [0.249, 5.577, 18.29], [3.986, 0.079, 15.732], [5.695, 3.284, 14.921], [8.149, 8.773, 16.149], [8.848, 10.17, 15.163], [8.468, 1.448, 14.818], [0.108, 2.344, 17.494], [3.97, 2.897, 15.33], [5.715, 0.008, 14.971], [2.222, 1.246, 18.041], [5.472, 1.214, 18.1], [3.616, 5.649, 16.077], [7.08, 0.238, 18.094], [0.068, 8.65, 13.285], [9.425, 8.923, 17.462], [1.481, 2.899, 15.259], [6.64, 1.683, 14.964]]}, "structure_after_r2SCAN": {"cell_angstrom": [10.5, 10.5, 29.0], "elements": "O Si Si O O O Si O O O O Si O Si Si O Si Si O O O Si Si O O O O O O O O O Si O O O Si Si O O O Si O O O O Si O Si O Si O O O O Si O O Si Si O O Si Si O O Si O Si O O O Hf O O Hf O O Hf O O O Hf Hf Hf O O Hf O O Hf O O Hf O O O Hf O O O O O O Hf Hf O O O O O O O O O O O Hf Hf O O O O O O Hf Hf O O Hf O O Hf Hf Hf O O O O Hf O Hf Hf Hf Ga Ga O Ga O Ga Ga O Ga O O Ga O O O Ga O O O O", "tags": "11011110011110101111101110110111100101000000001100000110011111001001000012212211222112212211122211111112211121121222122111212212221122222111122111111111111111111111", "positions_angstrom": [[1.609, 2.472, 9.478], [1.525, 7.889, 9.55], [0.545, 3.571, 9.066], [0.904, 2.519, 11.948], [10.481, 4.438, 10.303], [8.578, 2.914, 11.824], [4.703, 2.132, 11.901], [4.433, 6.752, 5.479], [5.133, 9.379, 5.975], [9.213, 8.971, 10.856], [4.854, 5.477, 9.694], [10.011, 5.974, 10.478], [9.64, 1.185, 13.243], [8.955, 9.348, 7.116], [5.162, 8.821, 12.195], [5.259, 4.156, 5.535], [9.483, 8.062, 12.231], [0.056, 3.435, 15.747], [5.965, 9.728, 13.279], [5.327, 1.371, 10.626], [7.528, 5.11, 12.616], [8.358, 6.497, 8.369], [2.327, 9.849, 11.814], [5.9, 3.14, 12.519], [3.442, 3.03, 11.378], [4.256, 7.725, 7.916], [8.518, 6.261, 9.965], [10.145, 6.58, 11.934], [6.817, 6.023, 8.293], [5.434, 7.278, 12.603], [8.103, 7.832, 12.999], [6.478, 4.897, 15.268], [5.864, 0.1, 9.754], [9.848, 2.943, 8.092], [9.446, 10.3, 8.33], [3.565, 9.014, 12.351], [4.066, 5.213, 5.913], [2.142, 2.158, 10.944], [5.896, 3.523, 7.945], [5.955, 1.586, 6.02], [10.474, 4.151, 5.802], [6.244, 3.152, 6.399], [1.408, 8.662, 8.153], [2.59, 8.597, 5.912], [10.284, 9.016, 6.19], [8.441, 7.936, 7.69], [7.254, 3.82, 11.753], [9.87, 0.984, 10.592], [6.064, 0.06, 6.633], [7.864, 3.404, 6.213], [1.165, 8.214, 6.62], [2.559, 4.74, 5.466], [1.379, 4.453, 7.969], [7.463, 0.202, 9.856], [2.634, 0.622, 10.854], [1.242, 4.994, 6.417], [0.971, 6.608, 6.448], [2.722, 6.819, 9.702], [9.871, 1.965, 11.866], [9.011, 10.292, 9.909], [5.457, 9.263, 10.617], [6.922, 4.0, 10.206], [9.262, 3.897, 6.877], [3.867, 6.323, 8.706], [1.48, 8.87, 10.826], [5.434, 0.229, 8.133], [4.122, 8.143, 6.318], [0.272, 6.902, 9.421], [6.134, 4.733, 9.007], [9.126, 5.378, 7.519], [7.634, 10.082, 6.476], [3.843, 5.244, 7.512], [2.646, 1.307, 14.614], [5.616, 7.663, 21.214], [5.614, 10.386, 21.021], [0.347, 0.224, 17.521], [9.115, 7.662, 21.213], [7.367, 5.176, 22.976], [6.85, 6.542, 13.739], [7.381, 1.775, 19.466], [9.118, 10.386, 21.021], [0.365, 2.736, 23.026], [9.115, 3.883, 22.602], [9.181, 2.747, 18.777], [5.771, 2.986, 18.979], [3.864, 5.177, 22.976], [9.113, 2.412, 21.213], [3.815, 5.988, 17.459], [3.864, 7.985, 23.028], [7.365, 2.735, 23.031], [9.131, 8.05, 18.878], [1.728, 0.114, 13.139], [9.084, 6.373, 17.622], [9.117, 9.132, 22.604], [0.366, 7.984, 23.027], [0.366, 10.427, 22.978], [7.721, 3.924, 18.088], [1.888, 2.936, 18.848], [2.143, 9.648, 17.567], [5.347, 4.644, 17.965], [2.716, 4.231, 17.581], [7.299, 6.802, 19.36], [8.826, 1.082, 17.516], [0.364, 5.177, 22.976], [2.116, 3.882, 22.602], [7.134, 5.73, 17.196], [0.401, 1.518, 19.34], [3.866, 2.078, 19.338], [7.365, 10.425, 22.978], [0.244, 9.339, 19.145], [6.569, 9.847, 16.312], [9.117, 5.136, 21.018], [0.247, 4.19, 18.996], [2.116, 10.385, 21.021], [5.616, 5.137, 21.02], [5.616, 2.412, 21.215], [5.557, 7.144, 17.375], [5.616, 3.883, 22.603], [7.365, 6.548, 21.502], [0.537, 4.955, 16.086], [9.141, 3.186, 15.045], [0.342, 6.9, 19.441], [2.116, 2.411, 21.213], [7.532, 7.166, 15.593], [3.866, 2.736, 23.029], [3.865, 1.296, 21.504], [3.805, 0.462, 17.689], [7.366, 7.984, 23.03], [2.114, 5.136, 21.019], [2.116, 9.132, 22.603], [7.33, 9.314, 18.846], [1.936, 6.862, 17.605], [0.364, 6.547, 21.502], [5.616, 9.133, 22.604], [0.364, 1.296, 21.503], [2.115, 7.663, 21.211], [3.865, 10.426, 22.979], [3.854, 6.944, 19.407], [0.914, 0.384, 15.504], [2.018, 8.295, 19.025], [4.193, 9.471, 18.931], [7.364, 1.297, 21.504], [3.865, 6.548, 21.502], [5.676, 8.132, 19.112], [2.591, 4.329, 15.597], [0.01, 10.195, 14.067], [4.157, 1.304, 13.167], [0.362, 5.722, 17.847], [4.011, 0.222, 15.646], [5.673, 3.361, 14.739], [8.119, 8.862, 15.858], [8.748, 10.229, 14.843], [8.45, 1.543, 14.699], [0.072, 2.61, 17.14], [3.917, 3.031, 15.094], [5.69, 0.1, 14.82], [2.235, 1.596, 17.364], [5.662, 1.5, 17.614], [3.584, 5.819, 15.518], [7.178, 0.374, 17.84], [0.07, 8.643, 13.236], [9.485, 9.004, 17.093], [1.409, 3.014, 14.861], [6.62, 1.763, 14.789]]}, "run_times": ["melt and quench of 2 cells with the learned potential PET-MAD, 64 runs (164 atoms): 2,658 to 6,344 s each on 4 vCPUs (AMD EPYC, Intel Xeon).", "r²SCAN relaxation, 128 runs (164 atoms): 89 to 1,094 s each on 16 vCPUs (AMD EPYC, Intel Xeon).", "HSE06 single point, 4 runs (164 atoms): 358 to 728 s each on 16 vCPUs (AMD EPYC, Intel Xeon)."]}